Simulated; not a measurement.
{"fragment": "HCN", "formula": "CHN", "covered_by": "N*, 15 in the cell, or 12.1 a nm²", "face": "tetragonal WSi₂(112)", "about": "Part of a network of reactions for the thermal atomic layer deposition of WSi2 on itself. The slab was cut from the crystal at rev-vdW-DF2's lattice (a = 3.226, c = 7.858 Å), and is 8.4 Å thick, with its lowest 57% of atoms held and Si outermost. In rev-vdW-DF2 it had the lowest surface energy of 19 endings of 9 low-index faces that aren't polar, each in its smallest cell, at chemical potentials midway between those of the film's equilibria with its two neighbouring solids. In rev-vdW-DF2's tests of this slab with Cl, CO and an adatom, a finer k-mesh than the energies' moved an energy of adsorption by up to 0.005 eV (0.3%), a wider cell (where the site was the same) by 0.04 eV (2.4%), and more held layers by 0.09 eV (5.5%), where the percentages are of those energies' mean size. Its outer atoms shift off their symmetric places, in patterns that lie within 0.02 eV a cell of one another. The film is taken to be this form of the crystal, though it may grow in another, or be amorphous.", "method": "Plane-wave PAW DFT in our DFT code. rev-vdW-DF2 made the structures and vibrations, from starts that learned potentials proposed, and r²SCAN+rVV10, optB88-vdW and RPBE are single points on those structures. optB88-vdW is close kin to rev-vdW-DF2, so their agreement shows little. RPBE has no dispersion, so it binds large fragments too weakly, to the slab and to each other. A star marks what is adsorbed. Energies are electronic, with no zero-point energy unless they say so. PET-MAD ran with D3 dispersion. The slab is W24Si60, with its lowest 48 atoms held, in a cell of 1.24 nm² by 22.5 Å, with a dipole correction. Its k-mesh is 2×2 shifted for structures and 3×3 for energies, which are extrapolated from a Gaussian smearing of 0.2 eV. Each energy had a search for lower electronic states. rev-vdW-DF2's also tested for a magnet, and the other methods have spin only where it found one. In a bond or a structure the slab's atoms are marked (s) and the layer's (l), and z is from the slab's highest atom under the layer alone. Atoms count as bonded within 1.22 times the sum of their covalent radii plus 0.1 Å, and hollows of different stacking aren't told apart. Wavenumbers are with the slab held still, so by the reduced mass the stretch of a bond to one of its atoms is too low, by up to about half where that atom is much the lighter. The layer is held still too, so the stretch of a heavy atom's bond to one of its light atoms can be several times too low. The layer's copies are spectators, and whatever the equation names is added to them. Every structure has that same count, which stay whole on the slab but are arranged anew, and its energy is taken against the layer alone, as its own search arranged it, which needn't be the lowest way. What is added can squeeze the spectators into the rest of a small cell, which can cost more than on a wide face at this coverage. Only a metal atom that is added, bare or in a complex, may bond to spectators, and not if one of its ligands is their like. Any other bond to one counts as another species, and so as another step. Whether such a layer would form, or last at a process's temperature, isn't tested here.", "the_layer_alone_in_rev-vdW-DF2": {"copies_by_their_bonds": {"N to 2 Si and 1 W": 11, "N to 3 Si": 2, "N to 3 Si and 1 W": 2}, "copies_under_a_slab_atom": 2, "it_rebuilds_the_face": "It moves atoms of the slab by up to about 1.5 Å."}, "known_errors": ["Against 9 binding energies of H, O and small molecules on Ru, Rh and Ir, derived from measurements, the mean absolute error was 0.33 eV (29% of the mean size) in rev-vdW-DF2, 0.49 (43%) in r²SCAN+rVV10, 0.33 (29%) in optB88-vdW and 0.29 (25%) in RPBE. In rev-vdW-DF2, all of them were too strong. RPBE's error is mostly that of NH₃ and two alkanes, which it binds too weakly or not at all. In rev-vdW-DF2, 7 differences between them of over 0.2 eV (0.61 on average) were 25% off, and 100% had the right sign. So rev-vdW-DF2 missed our pass mark (0.2 eV and 25%, with differences under 50% off and 85% right in sign). Trends between faces are barely tested. No measured case had a halogen, a precursor or a large ligand, or was on Mo or a compound.", "That check is of clean faces. Among spectators only two values were checked, water's binding among O on Ru and CO's barrier to burning among O on Rh (with 0.44 of a layer, against the measured 0.5), and the mean absolute error was 0.18 eV (20% of the mean size) in rev-vdW-DF2, 0.33 (37%) in r²SCAN+rVV10, 0.18 (21%) in optB88-vdW and 0.27 (30%) in RPBE. These are too few for a pass.", "A lower arrangement may exist. A fragment that is no step's reactant has seldom had such a start.", "Of 161 random states and tops on covered faces, a search twice as long from another seed found one lower by over 0.1 eV for 29 (18%), by 1.12 eV at most, and only a higher one for 25. It found one for 1 of the 2 that had none.", "In 14 random cases with no spin in the narrower cells, VASP's r²SCAN+rVV10 gave the saddles' heights over their two ends within 0.008 eV of this program's on average (1.0% of their mean size), and 0.04 eV at worst."], "search": "The learned potential PET-MAD relaxed 124 starts, and then 96 changes to the lowest. One more had DFT's state on the clean face, held while the spectators settled. Some were set aside, as two spectators came within bonding distance (35 starts); it bonded to a spectator (13 starts); one of the slab's atoms left its site (3 starts). Another learned potential relaxed the lowest again. DFT relaxed 4 of the proposed structures.", "reaction": "HCN(g) → HCN*", "its_energy_eV": {"covered": {"rev-vdW-DF2": -2.15, "r²SCAN+rVV10": -2.49, "optB88-vdW": -2.13, "RPBE": -1.41, "range": "1.08 eV, 53% of their mean size (0.36 eV without RPBE)", "signs": "agree"}, "clean": {"rev-vdW-DF2": -1.6, "r²SCAN+rVV10": -1.77, "optB88-vdW": -1.53, "RPBE": -0.82}}, "rise_from_the_clean_face_eV": {"rev-vdW-DF2": -0.55, "r²SCAN+rVV10": -0.72, "optB88-vdW": -0.6, "RPBE": -0.59, "range": "0.17 eV, 28% of their mean size (0.17 eV without RPBE)", "signs": "agree"}, "in_rev-vdW-DF2": {"bonded": "C to 1 Si; N to 2 Si", "bonded_on_the_clean_face": "C to 1 Si and 1 W; N to 2 Si and 1 W", "bonds_to_the_slab_Å": {"C1–Si(s)": [1.89], "N3–Si(s)": [1.77, 1.83]}, "own_bonds_Å": {"C1–H2": 1.1, "C1–N3": 1.37}, "bader_charge_e": -1.89, "bader_charges_e": {"C1": -0.2, "H2": 0.09, "N3": -1.79}, "work_function_eV": {"the_layer_alone": 4.95, "with_it": 4.83}, "to_the_nearest_spectators_Å": ["H2–N(l) 2.77", "N3–N(l) 2.77", "N3–N(l) 2.92"], "structure_Å": "C1 0.00 0.00 0.46; H2 0.84 0.46 0.99; N3 0.08 -1.35 0.26; Si(s) -1.10 0.96 -0.74; Si(s) -1.36 -1.97 -0.57; Si(s) 1.45 -2.05 -0.74; N(l) 2.46 2.15 -0.49; N(l) 2.38 -0.70 -1.13; N(l) -1.13 -3.67 -1.04"}, "doubts": ["Some of these results are doubtful; see the notes after them."], "notes_on_the_results": {"doubts": ["HCN*, with the layer, moves an atom of the slab by about 1.96 Å, so it doesn't simply lie on the face as that was cut.", "HCN* on the clean face moves distant atoms of the slab by up to 0.54 Å, so its energy may include a change of the face itself."]}, "run_times": ["a search for a fragment's layers with the learned potential PET-MAD (102 atoms): 2,433 s on 16 vCPUs (AMD EPYC).", "anneals by molecular dynamics, and relaxations with a learned potential, and not DFT (99 atoms): 114 s on one shared H100.", "relaxations with a learned potential, and not DFT, 2 runs (99 to 102 atoms): 1 to 2 s each on one shared H100.", "rev-vdW-DF2 relaxation of a slab in our DFT code, 9 runs (99 to 102 atoms): 92 to 220 s each on 16 vCPUs (AMD EPYC, Intel Xeon).", "rev-vdW-DF2 single point on a slab in our DFT code, with a search for lower electronic states, 5 runs (99 to 102 atoms): 22 to 240 s each on 16 vCPUs (AMD EPYC, Intel Xeon).", "a search for a fragment's poses with the learned potential PET-MAD (87 atoms): 136 s on 16 vCPUs (AMD EPYC).", "a search for a fragment's poses among spectators with the learned potential PET-MAD (102 atoms): 1,246 s on 16 vCPUs (Intel Xeon).", "a search for spectators' places around a held fragment with the learned potential PET-MAD (102 atoms): 368 s on 16 vCPUs (AMD EPYC).", "r²SCAN+rVV10 single point on a slab in our DFT code, with a search for lower electronic states, 3 runs (99 to 102 atoms): 113 to 146 s each on 16 vCPUs (AMD EPYC).", "optB88-vdW single point on a slab in our DFT code, with a search for lower electronic states, 3 runs (99 to 102 atoms): 43 to 68 s each on 16 vCPUs (AMD EPYC, Intel Xeon).", "RPBE single point on a slab in our DFT code, with a search for lower electronic states, 3 runs (99 to 102 atoms): 27 to 42 s each on 16 vCPUs (AMD EPYC).", "rev-vdW-DF2 force constants of an adsorbate by finite differences in our DFT code (102 atoms): 230 s on 16 vCPUs (AMD EPYC)."]}